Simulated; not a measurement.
{"formula": "Ag6TcF12", "space_group": "R-3", "property": "Bader charges", "method": {"name": "r²SCAN, with Bader's analysis of the density", "program": "our DFT code", "known_error": "In our tests on over 100 crystals, our DFT code's and VASP's mean charges of an element differed by 0.01 e in the median, and by about 0.3 e at most, in perchlorates, where our DFT code's match a calculation with all the electrons."}, "notes": ["A Bader charge is not an oxidation state: in a salt it's usually smaller, and in an alloy it also counts how the atoms share the space.", "Our own script averages the atoms' charges, and gives any maximum of the density on a bond between two like atoms of a non-metal or metalloid to those atoms.", "Electrons between the atoms, as in an electride, count as an atom's unless the density has a maximum there.", "The remaining notes are on the crystal's structure and ground state.", "Without a U, r²SCAN can turn an insulating oxide or halide with moments into a metal.", "r²SCAN can give a metal moments that are too large, or that the real one lacks, and can choose the wrong order."], "values": {"mean_charges_e": {"Ag": 0.97, "Tc": 2.43, "F": -0.69}, "mean_basin_volumes_Å3": {"Ag": 18.4, "Tc": 10.4, "F": 13.7}}, "structure": {"cell": {"a": 10.083, "c": 9.726}, "sites": [["Ag", "18f", 0.0378, 0.248, 0.6474], ["Tc", "3a", 0, 0, 0], ["F", "18f", 0.0184, 0.2289, 0.396], ["F", "18f", 0.0575, 0.181, 0.8901]], "relaxed_in": "r²SCAN", "starting_structure": "a calculated one from the Alexandria database"}, "ground_state": {"method": "r²SCAN", "program": "our DFT code", "energy_above_hull_meV_per_atom": 0, "magnetic_order": "ferromagnetic"}, "notes_on_the_results": {"notes": ["The remaining notes are on the crystal's structure and ground state.", "The ground state's Fermi level lies about 0.3 eV below a gap of about 1.7 eV, with 2 holes between them for every 19 atoms."]}, "run_times": {"this_property": ["Our DFT code, r²SCAN single point with Bader charges (19 atoms, 324 k-points, spin-polarised): 44 s on 16 vCPUs (Intel Xeon)."]}}